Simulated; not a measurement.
{"formula": "Cs2MgF4", "space_group": "I4/mmm", "property": "orbital make-up of the electronic states", "method": {"name": "r²SCAN, with Löwdin's projections of the states", "program": "our DFT code", "known_error": "In our tests on 61 crystals, our DFT code and VASP agreed within 0.05 eV on a centre and 1 point on a share nine times in ten, but another choice of orbitals often changes a share by 10 to 60% of itself, and typically moves a centre by 0.1 eV, or by 0.3 for an early metal's d and 0.7 for a metal's p."}, "notes": ["Our DFT code projects the states on free atoms' orbitals, made orthogonal by Löwdin's method, and our own script averages over energy, so counts and shares are approximate.", "A shell's centre is the mean energy of the middle 80% of its filled states, over all its element's atoms, and its marks are the means around their 10% and 90% points. Its count includes its share of the bonds, so a formally empty shell has one too.", "What a shell has below the lowest energy that is counted, as in the 2s bands of N, O and F, is left out, so its count can be short.", "Energies are from the valence-band top, and states are counted down to −12 eV, or −17 for Cs 5p. A shell may have gaps between its marks, so its centre is a mean and needn't be a level. Weight in a distant band can pull a mark far out, and the centre too.", "The shares of the highest filled and the lowest empty state are means over any states that are degenerate with them. Those within 0.3 eV can differ, since a flatter band nearby can outweigh that state.", "The empty d shell of Cs isn't projected on, so the other atoms' shares take in part of that weight.", "These states are calculated without spin–orbit coupling, which would split Cs 5p.", "The remaining notes are on the crystal's structure and ground state.", "The gap of a halide in r²SCAN is typically 25 to 35% too narrow, by our tests."], "caution": "Some of these results are doubtful; see the notes after them.", "structure": {"cell": {"a": 4.182, "c": 14.724}, "sites": [["Cs", "4e", 0, 0, 0.3498], ["Mg", "2a", 0, 0, 0], ["F", "4c", 0, 0.5, 0], ["F", "4e", 0, 0, 0.1338]], "relaxed_in": "r²SCAN", "starting_structure": "a calculated one, made by putting other elements into a structure from the Materials Project or the Crystallography Open Database and relaxing it with the learned potential PET-OMat"}, "values": {"filled_shells": {"Cs 5p": {"electrons_per_atom": 5.9, "centre_eV": -4.75, "lower_mark_eV": -5.3, "upper_mark_eV": -3.3}, "F 2p": {"electrons_per_atom": 5.8, "centre_eV": -0.9, "lower_mark_eV": -2.4, "upper_mark_eV": -0.2}}, "shares_within_0.3_eV_of_the_valence_band_top_percent": {"F 2p": 94, "the rest": 6}, "shares_within_0.3_eV_of_the_conduction_band_bottom_percent": {"F 2p": 1, "the rest": 99}, "shares_of_the_highest_filled_state_percent": {"F 2p": 94, "the rest": 6}, "shares_of_the_lowest_empty_state_percent": {"the rest": 100}}, "ground_state": {"method": "r²SCAN", "program": "our DFT code", "energy_above_hull_meV_per_atom": 3, "magnetic_order": "none"}, "notes_on_the_results": {"notes": ["The highest energy at which Cs 5p holds most of the states is −4.22 eV, and the next band begins 1.05 eV above that.", "The rest of the states lies in shells that aren't named, such as most elements' outer s, or in no orbital, as between the atoms. At the conduction-band bottom it is so large that the named shells are a poor description. Most metals' empty p shells aren't projected on, so their neighbours' counts and shares take in part of that weight."]}, "run_times": {"this_property": ["Our DFT code, r²SCAN single point with density of states (7 atoms, 6×6×6 k-mesh, 14×14×14 k-mesh for the density of states): 8 s on 16 vCPUs (AMD EPYC)."]}}